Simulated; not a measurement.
{"formula": "C2H6N4NaO4P", "space_group": "C2/c", "property": "Seebeck coefficient against doping and temperature", "of": {"carriers": "electrons"}, "method": {"name": "Boltzmann equation at a constant relaxation time, on r²SCAN's bands with spin–orbit coupling and without rVV10", "program": "The DFT code and BoltzTraP2 26.3.1", "known_error": "In our only tests with gaps over 1 eV in r²SCAN, on three oxides and TiCoSb, whose gaps reach 2.2 eV, it fell short of all 14 measured coefficients, typically by a third."}, "notes": ["BoltzTraP2 interpolated the bands from 88 k-points that symmetry leaves distinct, and misses further points near the edges by about 1 meV.", "Each mass is that of one parabolic band with as many electrons and the same conductivity or Seebeck coefficient.", "The values without an axis are for grains of all orientations side by side. In so low a symmetry the axes are the conductivity's principal ones, which are found anew at each doping and temperature.", "While one sign of carrier conducts, the coefficient depends on how the relaxation time changes with energy, and not on its length. The second set of values has scattering in proportion to the density of states, which in doped crystals missed measurements by more, nearly always falling short, and sometimes had the wrong sign.", "The highest power factor is sought among the dopings of 10¹⁷ to 10²¹ per cm³ that give the coefficient the carriers' own sign, and leave the Fermi level within 0.5 eV of the gap.", "Doping only moves the Fermi level in the static crystal's bands, which is crude at 10²¹ per cm³. Phonon drag and polarons are left out, and whether the crystal can be so doped or so heated isn't calculated.", "The remaining notes are on the crystal's structure and ground state.", "The gap in r²SCAN+rVV10 is typically 20 to 30% too narrow, by our tests."], "values": {"net_doping_per_cm3": [1e+18, 1e+19, 1e+20, 1e+21], "seebeck_coefficient_microvolt_per_K": {"300 K": [-589, -391, -198, -49], "600 K": [-664, -466, -270, -90], "900 K": [-705, -507, -310, -121]}, "seebeck_coefficient_with_scattering_by_density_of_states_microvolt_per_K": {"300 K": [-554, -356, -166, -16], "600 K": [-624, -426, -229, -49], "900 K": [-663, -465, -267, -79]}, "seebeck_coefficient_by_axis_microvolt_per_K": {"best conducting": {"300 K": [-586, -388, -196, -57], "600 K": [-668, -470, -275, -104], "900 K": [-714, -515, -318, -131]}, "second": {"300 K": [-585, -387, -194, -33], "600 K": [-651, -453, -255, -64], "900 K": [-686, -488, -290, -97]}, "third": {"300 K": [-612, -414, -218, -49], "600 K": [-676, -478, -280, -85], "900 K": [-711, -513, -315, -122]}}, "conductivity_over_relaxation_time_1e18_per_ohm_m_s": {"300 K": [0.016, 0.16, 1.6, 14], "600 K": [0.015, 0.15, 1.4, 12], "900 K": [0.013, 0.13, 1.3, 10]}, "conductivity_over_relaxation_time_by_axis_1e18_per_ohm_m_s": {"best conducting": {"300 K": [0.025, 0.25, 2.5, 22], "600 K": [0.023, 0.23, 2.3, 20], "900 K": [0.021, 0.21, 2.1, 18]}, "second": {"300 K": [0.016, 0.16, 1.6, 12], "600 K": [0.014, 0.14, 1.3, 9.7], "900 K": [0.011, 0.11, 1.1, 7.9]}, "third": {"300 K": [0.0063, 0.064, 0.68, 7.4], "600 K": [0.0068, 0.068, 0.69, 6.1], "900 K": [0.0061, 0.061, 0.61, 5.2]}}, "fermi_level_above_the_conduction_band_bottom_eV": {"300 K": [-0.12, -0.06, 0.01, 0.16], "600 K": [-0.28, -0.16, -0.04, 0.15], "900 K": [-0.47, -0.29, -0.11, 0.12]}, "conductivity_mass_in_electron_masses": {"300 K": [1.8, 1.8, 1.8, 2.1], "600 K": [1.9, 1.9, 1.9, 2.3], "900 K": [2.2, 2.2, 2.3, 2.7]}, "seebeck_mass_in_electron_masses": {"300 K": [2.1, 2.1, 2.0, 1.6], "600 K": [1.9, 1.9, 1.8, 1.6], "900 K": [1.7, 1.7, 1.7, 1.5]}, "highest_power_factor_over_relaxation_time_1e10_W_per_m_K2_s": {"300 K": 6.6, "600 K": 14, "900 K": 18}, "doping_at_that_power_factor_per_cm3": {"300 K": 2e+20, "600 K": 3e+20, "900 K": 5e+20}, "seebeck_coefficient_at_that_power_factor_microvolt_per_K": {"300 K": -151, "600 K": -169, "900 K": -178}, "gap_of_these_bands_eV": 5.42}, "structure": {"cell": {"a": 8.87, "b": 11.625, "c": 6.766, "beta": 103.74}, "sites": [["Na", "4a", 0, 0, 0], ["C", "8f", 0.2068, 0.403, 0.1336], ["P", "4e", 0, 0.2545, 0.25], ["O", "8f", 0.0204, 0.1937, 0.4485], ["O", "8f", 0.1949, 0.0183, 0.816], ["N", "8f", 0.1457, 0.3758, 0.9388], ["N", "8f", 0.1562, 0.3427, 0.2796], ["H", "8f", 0.0852, 0.3012, 0.9098], ["H", "8f", 0.1931, 0.4138, 0.8329], ["H", "8f", 0.2187, 0.3598, 0.4227]], "relaxed_in": "r²SCAN+rVV10", "starting_structure": "a calculated one from the Materials Project"}, "ground_state": {"method": "r²SCAN+rVV10", "program": "dft", "energy_above_hull_meV_per_atom": 38, "magnetic_order": "none"}, "notes_on_the_results": {"notes": ["The bands have a gap of 5.42 eV, against a gap of 5.42 eV without spin–orbit coupling.", "Within 0.3 eV of their bottom, the conduction bands have minima at the zone-boundary point k = (0, 1, 0) (one valley) and at the zone-boundary point k = (0, 1, 0) (one valley, 0.27 eV higher). Here k is in the reciprocal axes of the conventional cell. Valleys with a barrier of under 15 meV between them count as one."]}, "run_times": {"this_property": ["r²SCAN single point (36 atoms, 30 k-points): 18 s on 4 vCPUs (AMD EPYC).", "r²SCAN single point (36 atoms, 135 k-points): 10 s on 16 vCPUs (AMD EPYC).", "r²SCAN single point with band energies, 2 runs (36 atoms, 30 k-points): 7 s (bands at 13 k-points) and 12 s (bands at 74 k-points) on 16 vCPUs (AMD EPYC).", "r²SCAN+SOC single point with band energies, 2 runs (36 atoms, 30 k-points): 17 s (bands at 42 k-points) and 29 s (bands at 74 k-points) on 16 vCPUs (AMD EPYC).", "BoltzTraP2, band interpolation and Boltzmann transport (36 atoms, 17 bands, 88 irreducible k-points): 4 s on 4 vCPUs (AMD EPYC).", "BoltzTraP2, band interpolation and search for valleys (36 atoms, 17 bands, 88 irreducible k-points): 2 s on 4 vCPUs (AMD EPYC).", "Together these used 22 vCPU-minutes."]}}